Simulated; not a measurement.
{"formula": "Ba(AsF6)2", "space_group": "P1", "property": "point defect", "of": {"defect": "F vacancy", "site": ["F", "1a", 0.8889, 0.3548, 0.2093]}, "method": {"name": "r²SCAN+rVV10 supercell at one k-point, searched from several starting structures in PBEsol, corrected for its size, and set against HSE06's band edges", "program": "VASP 6.6.1, with our DFT code for the band edges and the permittivity, and pydefect 0.10.1 for the correction", "known_error": "Seven anion vacancies' levels were 0.6 eV from measured ones on average; formation energies were 0.5 eV off for Schottky and Frenkel pairs, nearly all in halides, and a like calculation of neutral oxygen vacancies was 0.8 eV off."}, "notes": ["The remaining notes are on the crystal's structure and ground state.", "The gap of a halide in r²SCAN+rVV10 is typically 25 to 35% too narrow, by our tests."], "caution": "Some of these results are doubtful; see the notes after them.", "structure": {"cell": {"a": 4.907, "b": 5.307, "c": 9.556, "alpha": 76.6, "beta": 74.54, "gamma": 62.52}, "sites": [["Ba", "1a", 0, 0, 0], ["As", "1a", 0.4859, 0.5433, 0.2646], ["As", "1a", 0.9002, 0.6747, 0.7371], ["F", "1a", 0.0508, 0.512, 0.9065], ["F", "1a", 0.1001, 0.8836, 0.7138], ["F", "1a", 0.0845, 0.7476, 0.2861], ["F", "1a", 0.2105, 0.407, 0.652], ["F", "1a", 0.4546, 0.4612, 0.0965], ["F", "1a", 0.4509, 0.2412, 0.3538], ["F", "1a", 0.5191, 0.8523, 0.1496], ["F", "1a", 0.5228, 0.6446, 0.4104], ["F", "1a", 0.5892, 0.9331, 0.8489], ["F", "1a", 0.6913, 0.4653, 0.7942], ["F", "1a", 0.7356, 0.8453, 0.5885], ["F", "1a", 0.8889, 0.3548, 0.2093]], "relaxed_in": "r²SCAN+rVV10", "starting_structure": "a guess, made by putting other elements into another crystal's structure, and relaxing or resizing it with learned potentials"}, "values": {"host_band_gap_eV": 8.05, "stable_charges": [1, 0, -1], "transition_levels": [{"charges": "+1/0", "above_valence_band_eV": 4.22, "below_conduction_band_eV": 3.84}, {"charges": "0/-1", "above_valence_band_eV": 5.03, "below_conduction_band_eV": 3.02}], "formation_energy_with_fermi_level_at_valence_band_top_eV": {"+1": -2.65, "0": 1.57, "-1": 6.6}, "formation_energy_with_fermi_level_in_mid_gap_eV": 1.38, "growth_for_these_energies": {"favours_the_defect": "most", "chemical_potentials_from_elements_at_0_K_eV": {"F": -2.36}, "in_equilibrium_with": ["solid Ba(AsF₆)F (structure by analogy)", "solid Ba(AsF₃)(AsF₆)₂ (structure by analogy)"]}, "opposite_growth": {"chemical_potentials_from_elements_at_0_K_eV": {"F": -1.09}, "in_equilibrium_with": ["F₂ gas at 1000 K and 1 bar"], "adds_to_formation_energy_eV": 1.27}, "unpaired_electrons": {"+1": 0, "0": 1, "-1": 0}, "capture_of_a_carrier": {"charge_before": 0, "captures": "hole", "zero_phonon_line_eV": 4.22, "relaxation_energy_eV": 2.58, "mean_phonon_energy_meV": null, "huang_rhys_factor": null, "classical_barrier_to_nonradiative_capture_eV": null, "emission_peak_if_radiative_eV": 1.64, "emission_width_at_300_K_eV": 0.95}}, "ground_state": {"method": "r²SCAN+rVV10", "program": "our DFT code", "energy_above_hull_meV_per_atom": 0, "magnetic_order": "none"}, "notes_on_the_results": {"notes": ["Charges from +1 to −1 were calculated, in a supercell of 60 atoms whose images lie 9.8 Å apart. There, at one mean-value k-point, away from Γ, VASP relaxed nine defect structures with PBEsol, and then, with r²SCAN+rVV10, the best at each charge that the defect held. A relaxation stops, often at its first step in the second functional, once it is predicted to gain under 4 meV more in the first or 8 meV in the second, and that gain is counted. One that runs out of steps may have up to 50 meV left. The size correction (after Kumagai and Oba) uses a static permittivity of 3.8 to 4.9 by axis. Of three sites it is on the one that is lowest at a charge of +1, by 0.01 and 0.06 eV in PBEsol. Its other charges were started only there, and on another site its levels may differ. Of the twelve sites that F has, only three were calculated.", "Aligned by the mean electrostatic potential, HSE06's valence-band top lies 1.18 eV below r²SCAN+rVV10's, and its conduction-band bottom 0.56 eV above r²SCAN+rVV10's, whose gap is 6.32 eV with the supercell's settings. Unless it is said below, a deep level stays put while those edges move, so its depth changes by that edge's shift.", "At a charge of +1, one F atom nearby moves 1.3 Å, to lie between two empty sites, and then has 1 As at 1.68 Å, while one other F atom moves 0.7 Å towards the site. At a charge of 0, with one unpaired electron and 55% of the atoms' spin on one As and one F, one F atom nearby moves 2.5 Å, into the empty site (so that the vacancy is then on that atom's site), and then has 1 As at 1.82 Å. At a charge of −1, one F atom nearby moves 2.7 Å, into the empty site (so that the vacancy is then on that atom's site), and then has 1 As at 1.97 Å and 1 Ba at 2.58 Å.", "At a charge of 0 the defect can capture a hole from the valence-band top, which frees 4.22 eV. The atoms then rearrange, by 11.7 amu^½ Å in mass-weighted distance, and give 2.58 eV to phonons, so the emission peaks at 1.64 eV. Of that relaxation, 0.56 eV is the correction for the cell's size, mostly for the ions' polarisation beyond it. The motion and its forces are only those within the cell. An atom moves by 1.5 Å or more, so that distance is too long if a like site lies nearer. By the forces that set off that motion, the phonons' mean energy is 42 meV, and so the Huang–Rhys factor is 62. That makes the band 0.77 eV wide at half its height in the cold, and 0.95 eV at 300 K. The two states' parabolas cross 0.26 eV up, which is the classical barrier to capture without light. Any error in HSE06's gap passes into these energies. One pair of parabolas doesn't describe so long a move, so the phonons' energy, the Huang–Rhys factor and the barrier can't be trusted. The hole is taken from its band's edge, though by this method it first traps itself in this crystal, by 1.71 eV, which would lower the zero-phonon line by as much. In our tests in GaN, this method's emission peaks were 0.15 to 0.9 eV too low.", "F₂ is taken as no richer than at 1000 K and 1 bar, and all else is at 0 K. With the Fermi level less than 2.65 eV above the valence-band top, or less than 1.45 eV below the conduction-band bottom, its energy is below zero, so it would form until it had pushed the Fermi level back.", "At a charge of 0 and −1 the vacancy has moved from the site that is named to a neighbouring one, which may be of another kind. Only the nearest neighbours are listed, so longer bonds may be left out. HSE06 often makes so wide a gap too narrow, by a few tenths of an eV or, in the widest, by over 2 eV, so levels may lie further from one edge or both than is given, and one just inside the true gap may be missed. The edges' error also passes into the formation energies of charged states, and of those with a shallow or localised carrier."]}, "run_times": {"this_property": ["Our DFT code, r²SCAN single point (15 atoms, 60 k-points): 22 s on 4 vCPUs (AMD EPYC).", "Our DFT code, r²SCAN single point (15 atoms, 192 k-points): 12 s on 16 vCPUs (AMD EPYC).", "Our DFT code, r²SCAN single point with band energies, 2 runs (15 atoms, 60 k-points): 9 s (bands at 52 k-points) and 17 s (bands at 176 k-points) on 16 vCPUs (AMD EPYC).", "Our DFT code, HSE06 single point with band energies (15 atoms, 24 k-points, bands at 2 k-points): 84 s on 16 vCPUs (AMD EPYC).", "Our DFT code, r²SCAN single point with band energies (15 atoms, 96 k-points, bands at 4 k-points): 11 s on 16 vCPUs (AMD EPYC).", "Our DFT code, r²SCAN DFPT Γ-point phonons, permittivity and Born charges with their ground state (15 atoms, 60 k-points, further k-points of its own for the field's response): 45 s on 16 vCPUs (AMD EPYC).", "pydefect, finite-size charge corrections, 10 runs: 2 to 4 s each on 4 vCPUs, summing to 26 s.", "Its runs, timed or not, include those on the perfect crystal, and any on an element, but not those behind its hull of competing phases."]}}